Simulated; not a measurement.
{"film": "amorphous In–Ga–Zn oxide (In:Ga:Zn = 4:1:1)", "defect": "an oxygen vacancy", "method": "Plane-wave PAW DFT in VASP 6.6.1, with the potentials In_d, Ga_d_GW, Zn, O and H, at 450 eV, in a periodic amorphous cell of about 72 metal atoms, made self-consistent at the one k-point (¼, ¼, ¼). Each run begins with a rough one in PBEsol, which in a charged cell gives a BRMIX warning, as it starts from neutral atoms. Every run is a single point at a structure that r²SCAN relaxed in our DFT code, in a cell that a learned potential had quenched. A defect's structure is a minimum from a search about one site. It needn't be the lowest there, nor its charge the stable one. The cell has one defect for about 100 O, and a uniform background cancels any charge. Its O are matched to the perfect film's by the least movement, which also names any vacant site, and a distance from the defect is from the nearest of that site and its H. r²SCAN and LAK are meta-GGAs, and HSE06 is a screened hybrid. A shift is a core electron's binding energy, as XPS sees it, less its element's mean in the perfect cell. An initial-state shift has no hole, and is that of the depth of r²SCAN's 1s level, for the metals too. A shift with the hole comes from the cost in total energy of taking an electron from one atom's O 1s, In 3d, Ga 2p or Zn 2p shell and out of the cell, while the valence electrons relax, without spin, and the atoms and the other core electrons are held. That cost less the 1s level's depth is set against its mean over eight O, or two atoms of that metal, drawn at random from the perfect cell, and the difference is added to the initial-state shift. A defect's cell is aligned with the perfect one on the levels of the half of the atoms that lie furthest from the defect. The atoms described are any hydroxyl's O, the nearest metal to any H on metal and, where electrons are trapped, the nearby metal or pair of metals whose spheres gain most s electrons in r²SCAN. Beside an H, those must also match the metals that hold the electrons in our DFT code. If that leaves no O or no metal, the most changed one is added, which is that within 4 Å whose 1s level the defect moves most, up or down. In, Ga and Zn count as bonded to O within 2.65, 2.35 and 2.5 Å, and to H within 2.45, 2.2 and 2.25, and H to O within 1.3.", "film's_making": "The film is modelled by 7 cubic, periodic and stoichiometric cells of 174 atoms, with no surface and no hydrogen of their own. A learned potential cooled each from a melt, at 10 K/ps from 1,900 to 700 K, at no pressure. 1 more of this film's cells was dropped for beginning to crystallise. r²SCAN relaxed the cells to zero pressure, though a cube keeps a shear stress of about 1 GPa, and aged them: it put a vacancy (neutral, and +2) or a proton at each O, or a hydride beside each metal atom, relaxed, undid that and relaxed again, and kept any form that was over 0.04 eV lower with no O–O or metal–metal bond. A wider search can still find lower ones. A sputtered or ALD film isn't made so, and its structure may differ.", "known_errors": "An initial-state shift can have the wrong sign beside a defect: in our first 450 or so defects, r²SCAN's hole added 0.4 to 1.0 eV at a hydroxyl, and took 0.3 to 1.0 eV from a metal with trapped electrons, 0.2 ± 0.1 from a hydride's metal and 0.1 ± 0.2 from an O beside a vacancy. Beside a charged defect that was alone, with no free carriers, the shifts would be roughly 0.2 eV higher for each positive charge and lower for each negative one, which can be 100% of them, and that isn't added. The few drawn atoms leave the zero of the shifts with a hole unsure by about 0.04 eV, or 8% of a shift of 0.5 eV. In five defects' cells, a cutoff of 600 eV or four k-points moved r²SCAN's shifts by at most 0.01 eV, or 2% of their mean size. Between gases, such shifts were within about 5% of those of PySCF with all electrons, though each metal had only two or three gases. No larger cell was tried, and no second code has repeated a film.", "lab_check": "Against hydroxyls' measured O 1s shifts in eight crystalline hydroxides and oxyhydroxides, r²SCAN's were 14% (0.16 eV) off on average, mostly too small, which passes our bar of 25%. LAK's and HSE06's were 12% off. In amorphous InGaZnO₄, ZnGa₂O₄ and ZnAl₂O₄, seven separations of O 1s from a metal's line, less the same in that metal's own oxide, were 92% (0.23 eV) off in r²SCAN, which misses that bar, though the sources themselves scatter by 0.1 to 0.3 eV. The shifts of metal–metal bonds in GaSe and InSe had the right sign and were 33% too small, but are too few for a test. No shift at a vacancy or a hydride was checked.", "series": "XPS shifts: oxygen vacancies in amorphous In–Ga–Zn oxide (In:Ga:Zn = 4:1:1)", "cell": {"name": "cell 6, site 170", "atoms_with_no_defect": "In48 Ga12 Zn12 O102", "side_Å": 13.17, "film's_density_g/cm³": 6.37}, "charge": "0", "metals_about_the_vacant_site_in_the_perfect_film": "In3", "atoms_within_4_Å_of_the_defect_or_described_below,_by_their_numbers_in_this_cell,_xyz_in_Å": "the vacant site: 0.00 0.00 0.00; In 40: 0.50 1.16 1.19; In 2: 1.11 -1.64 0.71; In 45: -2.09 0.64 -1.26; O 147: -1.69 1.94 0.46; O 127: -0.85 -0.54 -2.50; O 119: -0.93 -2.15 1.78; O 110: 2.33 0.03 1.89; O 89: -2.97 -0.68 0.18; O 92: -0.62 0.75 2.89; O 111: -0.71 2.23 -2.01; In 25: -2.13 -0.52 2.20; In 28: 0.67 0.72 -2.98; O 155: 2.20 -2.07 -1.05; O 134: 0.89 3.12 0.45; O 122: 2.44 0.94 -1.99; Zn 71: 2.31 2.40 -0.84; Ga 53: -0.68 3.50 -0.60; O 164: 0.08 -3.75 -0.17", "about_this_form": ["In r²SCAN this form's highest filled level lies over the conduction edge or within 0.3 eV of it, so in a larger cell the band may take its electrons."], "atoms": [{"line": "O 1s of atom 127", "is": "the most changed O within 4 Å", "neighbours_(and_how_many_O_each_metal_has)": "In at 2.03 Å (5 O), In at 2.12 Å (5 O), In at 2.17 Å (5 O)", "from_the_defect_Å": 2.7, "in_the_perfect_film": "In at 2.00 Å (5 O), In at 2.12 Å (5 O), In at 2.15 Å (6 O)", "moved_from_there_Å": 0.23, "initial-state_shift_in_r²SCAN_eV": -0.35, "of_which_the_change_from_the_perfect_film_eV": 0.46, "shift_with_the_hole_eV": {"r²SCAN": -0.48, "LAK": -0.48, "HSE06": -0.49}}, {"line": "In 3d of atom 40", "is": "a metal with a share of the trapped electrons", "neighbours": "O at 2.08, 2.13, 2.27 and 2.44 Å; nearest metal In at 2.90 Å", "from_the_defect_Å": 1.73, "in_the_perfect_film": "O at 2.06, 2.08, 2.10, 2.23, 2.45 and 2.48 Å; nearest metal Zn at 2.88 Å", "moved_from_there_Å": 0.38, "s_electrons_gained_in_r²SCAN": 0.12, "initial-state_shift_in_r²SCAN_eV": 0.47, "of_which_the_change_from_the_perfect_film_eV": 0.46, "shift_with_the_hole_eV": {"r²SCAN": -0.23, "LAK": -0.27, "HSE06": -0.32}}, {"line": "In 3d of atom 2", "is": "a metal with a share of the trapped electrons", "neighbours": "O at 2.11, 2.16, 2.36, 2.38 and 2.50 Å; nearest metal In at 2.90 Å", "from_the_defect_Å": 2.1, "in_the_perfect_film": "O at 2.07, 2.12, 2.17, 2.32, 2.34 and 2.41 Å; nearest metal In at 3.15 Å", "moved_from_there_Å": 0.09, "s_electrons_gained_in_r²SCAN": 0.1, "initial-state_shift_in_r²SCAN_eV": 0.49, "of_which_the_change_from_the_perfect_film_eV": 0.43, "shift_with_the_hole_eV": {"r²SCAN": -0.23, "LAK": -0.25, "HSE06": -0.32}}], "other_atoms_within_4_Å": {"columns": "the atom (and its neighbours), its distance from the defect in Å, its initial-state shift in r²SCAN, and the change in that from the perfect film, in eV", "rows": ["In 45 (5 O, was 6 O) 2.52 -0.12 0.47", "O 147 (In2Ga2) 2.61 0.21 0.37", "O 119 (In4) 2.95 0.29 0.15", "O 110 (In3Zn) 3.00 0.08 -0.14", "O 89 (In2Ga) 3.05 -0.01 0.17", "O 92 (In3) 3.05 -0.40 -0.05", "O 111 (In3Ga) 3.08 -0.12 0.22", "In 25 (5 O) 3.11 0.19 0.12", "In 28 (5 O) 3.14 0.00 0.19", "O 155 (In2Ga) 3.20 0.16 0.08", "O 134 (InGaZn2) 3.27 0.70 0.02", "O 122 (In2Zn) 3.29 -0.15 0.08", "Zn 71 (4 O) 3.44 0.27 -0.02", "Ga 53 (5 O) 3.61 -0.15 0.12", "O 164 (In4) 3.76 -0.21 -0.08"]}, "initial-state_shifts_in_r²SCAN_of_the_cell's_101_O": {"mean_change_from_the_perfect_film_of_the_11_within_4_Å_eV": 0.12, "greatest_eV": {"here": 0.7, "at_the_same_sites_in_the_perfect_film": 0.69}, "number_over_+0.8_eV": {"here": 0, "at_the_same_sites_in_the_perfect_film": 0}}, "mean_seconds_for_one_hole_on_16_vCPUs,_with_the_last_two_starting_from_r²SCAN's_orbitals": {"the start in PBEsol": 303, "r²SCAN": 504, "LAK": 637, "HSE06": 2732}, "run_times": ["r²SCAN ground state, with core levels and field gradients, in VASP, 2 runs (173 to 174 atoms): 541 to 996 s each on 16 vCPUs (AMD EPYC, Intel Xeon).", "single points with a core hole in r²SCAN, then LAK, then HSE06, in VASP, 3 runs (173 atoms): 3,678 to 4,691 s each on 16 vCPUs (AMD EPYC, Intel Xeon).", "LAK ground state, with core levels and field gradients, in VASP (173 atoms): 790 s on 16 vCPUs (Intel Xeon).", "HSE06 ground state, with core levels and field gradients, in VASP (173 atoms): 2,869 s on 16 vCPUs (Intel Xeon)."]}